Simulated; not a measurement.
{"formula": "KMnAs", "space_group": "P4/nmm", "property": "band gap and magnetic moments under pressure", "method": {"name": "r²SCAN+rVV10, from cells of slightly less and more volume with the shape and atoms relaxed, at 0 K", "program": "dft", "known_error": "In our tests of r²SCAN on nine mostly stiff crystals without moments, the gap's dE/d ln V was on average 1.0 eV from the measured one and its dE/dP 7 meV per GPa, though a soft crystal's error per GPa can be many times that, and those tests say nothing of a magnet's slopes."}, "notes": ["The remaining notes are on the crystal's structure and ground state.", "Without a U, the gap in r²SCAN+rVV10 of a compound with moments on an open d shell can be several times too narrow.", "r²SCAN+rVV10 can choose the wrong magnetic order, or give one to a crystal that really has none."], "structure": {"origin_choice": 2, "cell": {"a": 4.328, "c": 7.751}, "sites": [["K", "2c", 0.25, 0.25, 0.3547], ["Mn", "2a", 0.75, 0.25, 0], ["As", "2c", 0.25, 0.25, 0.8152]], "relaxed_in": "r²SCAN+rVV10", "starting_structure": "a calculated one from the Materials Project"}, "values": {"gap_slope_with_pressure_meV_per_GPa": null, "gap_slope_with_log_volume_eV": null, "least_direct_gap_slope_with_log_volume_eV": -2.55, "log_moment_slope_with_log_volume": 0.2, "hydrostatic_bulk_modulus_GPa": 32.3}, "ground_state": {"method": "r²SCAN+rVV10", "program": "dft", "energy_above_hull_meV_per_atom": 0, "band_gap_eV": 1.33, "magnetic_order": "antiferromagnetic"}, "notes_on_the_results": {"notes": ["With 2% less and more volume (steps of 0.02 in ln V), and the shape and atoms relaxed, in the same magnetic order, the pressure changes by +0.69 and −0.60 GPa, which is a bulk modulus of 32.3 GPa. Each 1% of volume changes a by 0.26% and c by 0.47%.", "The r²SCAN+rVV10 gap changes by −28 meV when squeezed and by −53 meV when stretched. Those make no single slope, as the bottom of the conduction bands moves to another k-point when stretched. The squeezed side alone gives a dE/d ln V of 1.41 eV and the stretched side −2.66, and neither counts as a result.", "The least direct gap changes by +48 meV when squeezed and by −54 meV when stretched, so its dE/d ln V is −2.55 eV and its dE/dP is 79.0 meV per GPa.", "The integral of the spin density's size, which is 1.52 μB per atom, changes by −0.41% when squeezed and by +0.38% when stretched, so d ln m/d ln V is 0.20."]}, "run_times": {"this_property": ["r²SCAN+rVV10 relaxation in a fixed cell, 7 runs (12 atoms, 144 k-points, spin-polarised): from 10 s (1 step) to 20 s (4 steps) on 16 vCPUs (AMD EPYC), summing to 1.8 min.", "r²SCAN+rVV10 single point with band energies, 3 runs (12 atoms, 144 k-points, bands at 27 k-points, spin-polarised): 11 to 18 s each on 16 vCPUs (AMD EPYC), summing to 42 s.", "Together these used 40 vCPU-minutes."]}}